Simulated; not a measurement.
{"formula": "SrF2", "space_group": "Fm-3m", "property": "sound speeds, the Debye temperature, and rough estimates of the thermal conductivity", "method": {"name": "Christoffel's equation for sound, starting from the crystal as relaxed in LDA", "program": "dft", "run_in": "LDA", "by_quantity": ["Debye temperature, longitudinal speed of sound, transverse speed of sound: LDA, from the elastic constants"], "in_general": "The elastic constants, from strained cells in the ground state's own method, give the speeds and the Debye temperature. Cahill's model gives the conductivity of a glass, and Slack's formula a rough one for the crystal, with no scattering calculated and the anharmonicity guessed from Poisson's ratio. In our test on 51 measured crystals, with r²SCAN's elastic constants, Slack's was typically off by a factor of 2.6, either way. The ground state's own program gives the stresses. Our own scripts fit the elastic constants to them, and apply the published formulas."}, "values": {"longitudinal_sound_speed_of_a_polycrystal_in_km/s": 5.44, "shear_sound_speed_of_a_polycrystal_in_km/s": 2.87, "Debye_mean_of_the_sound_speeds_in_km/s": 3.21, "highest_sound_speed_in_any_direction_in_km/s": 5.52, "lowest_sound_speed_in_any_direction_in_km/s": 2.8, "acoustic_impedance_of_a_polycrystal_in_MRayl": 25.0, "Debye_temperature_from_the_elastic_constants_in_K": 386, "least_lattice_thermal_conductivity_at_300_K_by_Cahill's_model_in_W/(m_K)": 0.9, "lattice_thermal_conductivity_at_300_K_by_Slack's_formula_in_W/(m_K)": 9.0}, "structure": {"cell": {"a": 5.664}, "sites": [["Sr", "4a", 0, 0, 0], ["F", "8c", 0.25, 0.25, 0.25]], "relaxed_in": "LDA", "starting_structure": "a measured one from the Crystallography Open Database"}, "notes_on_the_results": {"notes": ["Sound, from the elastic constants by the DFT code's LDA: in a polycrystal 5.44 km/s lengthwise and 2.87 in shear, from a bulk modulus of 85.3 GPa, a shear modulus of 37.9 GPa and a density of 4.59 g/cm³. Its acoustic impedance is 25.0 MRayl.", "The three waves' speeds in km/s are 5.52, 2.80 and 2.80 along a. Over all directions they range from 2.80 to 5.52.", "Debye temperature: 386 K, from a mean speed of 3.21 km/s, which is over the single crystal's directions and weights the slowest waves most.", "Cahill's model gives 0.90 W/(m K) at 300 K for the conductivity that its lattice would have as a glass, which is roughly the least that it could have.", "Slack's formula gives 9 W/(m K) at 300 K, for 3 atoms in the primitive cell and a Grüneisen parameter of 1.82, which is only guessed from Poisson's ratio, 0.31. No scattering of phonons was calculated."]}, "run_times": {"this_calculation": ["LDA relaxation in a fixed cell for the elastic constants, 2 runs (3 atoms, 7×7×7 k-mesh, 3 steps): 3 s each on 4 vCPUs (Intel Xeon)."]}}